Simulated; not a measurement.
{"material": "amorphous Y₀.₆Ti₀.₄O₁.₇ on GaN", "family": "amorphous insulators on GaN and silicon carbide", "design": {"channel": "GaN", "host": "Y", "guest": "Ti", "share": 0.4, "nitrogen": 0}, "what": "one periodic stack of amorphous Y₀.₆Ti₀.₄O₁.₇ and GaN(0001), with two interfaces", "formula": "Ga120Ti16Y24H18N120O77", "method": "Quenched from the melt with the learned potential PET-MAD, and partly relaxed in r²SCAN with the channel's inner planes held. The barriers use this stack's line-up, HSE06 edges for the channel, and dielectric-dependent PBE0 edges for the vibrating glass. The channel is two mirrored halves, whose backs are capped with hydrogen and face each other across a gap.", "check_against_measurements": {"summary": "Barriers for holes were compared with 18 photoemission values from three groups, mostly of simple oxides on GaN. A change of insulator within one group's values was 0.63 eV off, against 1.03 eV for predicting no change, but among the metal oxides alone it was hardly better than predicting no change. Barriers for electrons failed the same check (1.6 eV off, no better than no change), and oxynitrides, the interface's own dipole and the other properties are unchecked.", "properties": {"barrier for holes": {"bar": "missed, with an error in a change of 0.63 eV, where 0.5 was allowed and predicting no change gives 1.03", "least_change_taken_as_resolved": "0.65 eV"}}, "failed": {"barrier for electrons": "an error in a change of 1.63 eV, against a bar of 0.50 and 1.60 for predicting no change"}}, "known_limit": "Against 12 measured cases on GaN and SiC, ten of this method's conduction edges were within about 0.8 eV, as often high as low. MgO's was about 3 eV too low, and that of an oxide of Al and Ti 1.5 eV too high. So a change in the barrier for electrons between insulators was no better than predicting none.", "caveats": ["By our own rule, a cell is partly crystallised if its cations' strongest Bragg peak is over half a perfect crystal's. Glassy ones have 0.15 to 0.4 of it, and some lie between.", "The hybrid's gaps of these glasses can miss those of real films by about 2 eV either way. Silica's is 9.9 eV against a measured 8.9 (Afanas'ev and Stesmans, 2000), and MgO's barriers on GaN are 2.3 eV for holes and 0.1 for electrons, against a measured 1.2 and 2.8 (Supardan and colleagues, 2019)."], "quench_ps": 13.8, "partly_crystallised": false, "strongest_bragg_peak_of_the_cations": 0.332, "barriers_ev": {"electrons": 1.705, "holes": 0.609}, "r2scan_gap_at_one_k_point_ev": 2.065, "largest_force_left_ev_angstrom": 0.091, "structure_from_learned_potential": {"lattice_angstrom": [[9.567, 5.524, 0.0], [-9.567, 5.524, 0.0], [0.0, 0.0, 46.128]], "sites_fractional": [["Ga", 0.0064, 0.5093, 0.6057], ["Ga", 0.1734, 0.8449, 0.6095], ["Ga", 0.0035, 0.0053, 0.6068], ["Ga", 0.1728, 0.3385, 0.6077], ["Ga", 0.3333, 0.67, 0.607], ["Ga", 0.3435, 0.1768, 0.6086], ["Ga", 0.5004, 0.507, 0.6091], ["Ga", 0.6695, 0.8392, 0.6098], ["Ga", 0.5035, 0.0039, 0.6073], ["Ga", 0.6702, 0.3364, 0.6091], ["Ga", 0.8367, 0.672, 0.6005], ["Ga", 0.8392, 0.1731, 0.609], ["N", 0.1708, 0.6779, 0.5938], ["N", 0.3373, 0.0077, 0.5939], ["N", 0.173, 0.1719, 0.5947], ["N", 0.3347, 0.5042, 0.5933], ["N", 0.5038, 0.8364, 0.5944], ["N", 0.5081, 0.3451, 0.5942], ["N", 0.6697, 0.6734, 0.5947], ["N", 0.8343, 0.0041, 0.5947], ["N", 0.6736, 0.1714, 0.5942], ["N", 0.8355, 0.5037, 0.5942], ["N", 0.0044, 0.8378, 0.5934], ["N", 0.0043, 0.3385, 0.5942], ["Ga", 0.1679, 0.669, 0.5517], ["Ga", 0.3338, 0.0011, 0.552], ["Ga", 0.1685, 0.1679, 0.5521], ["Ga", 0.3332, 0.5002, 0.5516], ["Ga", 0.5007, 0.834, 0.5521], ["Ga", 0.501, 0.3348, 0.5522], ["Ga", 0.6647, 0.6673, 0.5514], ["Ga", 0.8326, 0.0005, 0.5522], ["Ga", 0.6678, 0.1671, 0.5521], ["Ga", 0.8328, 0.4982, 0.551], ["Ga", 0.0028, 0.8355, 0.5509], ["Ga", 0.0004, 0.3329, 0.5519], ["N", 0.0, 0.5, 0.5381], ["N", 0.1667, 0.8333, 0.5381], ["N", 0.0, 0.0, 0.5381], ["N", 0.1667, 0.3333, 0.5381], ["N", 0.3333, 0.6667, 0.5381], ["N", 0.3333, 0.1667, 0.5381], ["N", 0.5, 0.5, 0.5381], ["N", 0.6667, 0.8333, 0.5381], ["N", 0.5, 0.0, 0.5381], ["N", 0.6667, 0.3333, 0.5381], ["N", 0.8333, 0.6667, 0.5381], ["N", 0.8333, 0.1667, 0.5381], ["Ga", 0.0, 0.5, 0.4956], ["Ga", 0.1667, 0.8333, 0.4956], ["Ga", 0.0, 0.0, 0.4956], ["Ga", 0.1667, 0.3333, 0.4956], ["Ga", 0.3333, 0.6667, 0.4956], ["Ga", 0.3333, 0.1667, 0.4956], ["Ga", 0.5, 0.5, 0.4956], ["Ga", 0.6667, 0.8333, 0.4956], ["Ga", 0.5, 0.0, 0.4956], ["Ga", 0.6667, 0.3333, 0.4956], ["Ga", 0.8333, 0.6667, 0.4956], ["Ga", 0.8333, 0.1667, 0.4956], ["N", 0.1667, 0.6667, 0.4818], ["N", 0.3333, 1.0, 0.4818], ["N", 0.1667, 0.1667, 0.4818], ["N", 0.3333, 0.5, 0.4818], ["N", 0.5, 0.8333, 0.4818], ["N", 0.5, 0.3333, 0.4818], ["N", 0.6667, 0.6667, 0.4818], ["N", 0.8333, 1.0, 0.4818], ["N", 0.6667, 0.1667, 0.4818], ["N", 0.8333, 0.5, 0.4818], ["N", 0.0, 0.8333, 0.4818], ["N", 1.0, 0.3333, 0.4818], ["Ga", 0.1667, 0.6667, 0.4393], ["Ga", 0.3333, 1.0, 0.4393], ["Ga", 0.1667, 0.1667, 0.4393], ["Ga", 0.3333, 0.5, 0.4393], ["Ga", 0.5, 0.8333, 0.4393], ["Ga", 0.5, 0.3333, 0.4393], ["Ga", 0.6667, 0.6667, 0.4393], ["Ga", 0.8333, 1.0, 0.4393], ["Ga", 0.6667, 0.1667, 0.4393], ["Ga", 0.8333, 0.5, 0.4393], ["Ga", 0.0, 0.8333, 0.4393], ["Ga", 1.0, 0.3333, 0.4393], ["N", 0.0, 0.5, 0.4255], ["N", 0.1667, 0.8333, 0.4255], ["N", 0.0, 0.0, 0.4255], ["N", 0.1667, 0.3333, 0.4255], ["N", 0.3333, 0.6667, 0.4255], ["N", 0.3333, 0.1667, 0.4255], ["N", 0.5, 0.5, 0.4255], ["N", 0.6667, 0.8333, 0.4255], ["N", 0.5, 0.0, 0.4255], ["N", 0.6667, 0.3333, 0.4255], ["N", 0.8333, 0.6667, 0.4255], ["N", 0.8333, 0.1667, 0.4255], ["Ga", 0.0, 0.5, 0.383], ["Ga", 0.1667, 0.8333, 0.383], ["Ga", 0.0, 0.0, 0.383], ["Ga", 0.1667, 0.3333, 0.383], ["Ga", 0.3333, 0.6667, 0.383], ["Ga", 0.3333, 0.1667, 0.383], ["Ga", 0.5, 0.5, 0.383], ["Ga", 0.6667, 0.8333, 0.383], ["Ga", 0.5, 0.0, 0.383], ["Ga", 0.6667, 0.3333, 0.383], ["Ga", 0.8333, 0.6667, 0.383], ["Ga", 0.8333, 0.1667, 0.383], ["N", 0.1667, 0.6667, 0.3692], ["N", 0.3333, 1.0, 0.3692], ["N", 0.1667, 0.1667, 0.3692], ["N", 0.3333, 0.5, 0.3692], ["N", 0.5, 0.8333, 0.3692], ["N", 0.5, 0.3333, 0.3692], ["N", 0.6667, 0.6667, 0.3692], ["N", 0.8333, 1.0, 0.3692], ["N", 0.6667, 0.1667, 0.3692], ["N", 0.8333, 0.5, 0.3692], ["N", 0.0, 0.8333, 0.3692], ["N", 1.0, 0.3333, 0.3692], ["H", 0.3333, 1.0, 0.3471], ["H", 0.1667, 0.1667, 0.3471], ["H", 0.3333, 0.5, 0.3471], ["H", 0.5, 0.8333, 0.3471], ["H", 0.6667, 0.6667, 0.3471], ["H", 0.6667, 0.1667, 0.3471], ["H", 0.8333, 0.5, 0.3471], ["H", 0.0, 0.8333, 0.3471], ["H", 1.0, 0.3333, 0.3471], ["Ga", 0.0051, 0.5093, 0.9999], ["Ga", 0.1654, 0.8333, 0.0004], ["Ga", 0.0047, 0.001, 0.9992], ["Ga", 0.1636, 0.3373, 0.9982], ["Ga", 0.3337, 0.6679, 0.0], ["Ga", 0.3365, 0.1668, 0.0002], ["Ga", 0.4983, 0.5004, 0.9989], ["Ga", 0.668, 0.8336, 0.0014], ["Ga", 0.5053, 0.0009, 0.9986], ["Ga", 0.6662, 0.3337, 0.9998], ["Ga", 0.8304, 0.6626, 0.0002], ["Ga", 0.8387, 0.1676, 0.0041], ["N", 0.1709, 0.672, 0.0149], ["N", 0.338, 0.0008, 0.013], ["N", 0.1691, 0.1701, 0.0127], ["N", 0.3324, 0.5, 0.0134], ["N", 0.5022, 0.8356, 0.0139], ["N", 0.4995, 0.3343, 0.0137], ["N", 0.6644, 0.6652, 0.0139], ["N", 0.8377, 0.9978, 0.0149], ["N", 0.6683, 0.168, 0.0137], ["N", 0.8328, 0.4988, 0.0139], ["N", 0.9973, 0.8311, 0.0138], ["N", 0.0019, 0.3393, 0.0145], ["Ga", 0.1674, 0.6673, 0.0565], ["Ga", 0.3343, 1.0, 0.0559], ["Ga", 0.1669, 0.1675, 0.0556], ["Ga", 0.3333, 0.4998, 0.0557], ["Ga", 0.5, 0.8338, 0.0562], ["Ga", 0.4999, 0.3338, 0.0561], ["Ga", 0.6661, 0.666, 0.0562], ["Ga", 0.8342, 0.9988, 0.0569], ["Ga", 0.666, 0.1668, 0.0563], ["Ga", 0.8335, 0.4997, 0.0561], ["Ga", 0.9995, 0.8329, 0.0561], ["Ga", 0.0016, 0.3353, 0.0565], ["N", 0.0, 0.5, 0.0702], ["N", 0.1667, 0.8333, 0.0702], ["N", 0.0, 0.0, 0.0702], ["N", 0.1667, 0.3333, 0.0702], ["N", 0.3333, 0.6667, 0.0702], ["N", 0.3333, 0.1667, 0.0702], ["N", 0.5, 0.5, 0.0702], ["N", 0.6667, 0.8333, 0.0702], ["N", 0.5, 0.0, 0.0702], ["N", 0.6667, 0.3333, 0.0702], ["N", 0.8333, 0.6667, 0.0702], ["N", 0.8333, 0.1667, 0.0702], ["Ga", 0.0, 0.5, 0.1126], ["Ga", 0.1667, 0.8333, 0.1126], ["Ga", 0.0, 0.0, 0.1126], ["Ga", 0.1667, 0.3333, 0.1126], ["Ga", 0.3333, 0.6667, 0.1126], ["Ga", 0.3333, 0.1667, 0.1126], ["Ga", 0.5, 0.5, 0.1126], ["Ga", 0.6667, 0.8333, 0.1126], ["Ga", 0.5, 0.0, 0.1126], ["Ga", 0.6667, 0.3333, 0.1126], ["Ga", 0.8333, 0.6667, 0.1126], ["Ga", 0.8333, 0.1667, 0.1126], ["N", 0.1667, 0.6667, 0.1265], ["N", 0.3333, 1.0, 0.1265], ["N", 0.1667, 0.1667, 0.1265], ["N", 0.3333, 0.5, 0.1265], ["N", 0.5, 0.8333, 0.1265], ["N", 0.5, 0.3333, 0.1265], ["N", 0.6667, 0.6667, 0.1265], ["N", 0.8333, 1.0, 0.1265], ["N", 0.6667, 0.1667, 0.1265], ["N", 0.8333, 0.5, 0.1265], ["N", 0.0, 0.8333, 0.1265], ["N", 1.0, 0.3333, 0.1265], ["Ga", 0.1667, 0.6667, 0.1689], ["Ga", 0.3333, 1.0, 0.1689], ["Ga", 0.1667, 0.1667, 0.1689], ["Ga", 0.3333, 0.5, 0.1689], ["Ga", 0.5, 0.8333, 0.1689], ["Ga", 0.5, 0.3333, 0.1689], ["Ga", 0.6667, 0.6667, 0.1689], ["Ga", 0.8333, 1.0, 0.1689], ["Ga", 0.6667, 0.1667, 0.1689], ["Ga", 0.8333, 0.5, 0.1689], ["Ga", 0.0, 0.8333, 0.1689], ["Ga", 1.0, 0.3333, 0.1689], ["N", 0.0, 0.5, 0.1828], ["N", 0.1667, 0.8333, 0.1828], ["N", 0.0, 0.0, 0.1828], ["N", 0.1667, 0.3333, 0.1828], ["N", 0.3333, 0.6667, 0.1828], ["N", 0.3333, 0.1667, 0.1828], ["N", 0.5, 0.5, 0.1828], ["N", 0.6667, 0.8333, 0.1828], ["N", 0.5, 0.0, 0.1828], ["N", 0.6667, 0.3333, 0.1828], ["N", 0.8333, 0.6667, 0.1828], ["N", 0.8333, 0.1667, 0.1828], ["Ga", 0.0, 0.5, 0.2252], ["Ga", 0.1667, 0.8333, 0.2252], ["Ga", 0.0, 0.0, 0.2252], ["Ga", 0.1667, 0.3333, 0.2252], ["Ga", 0.3333, 0.6667, 0.2252], ["Ga", 0.3333, 0.1667, 0.2252], ["Ga", 0.5, 0.5, 0.2252], ["Ga", 0.6667, 0.8333, 0.2252], ["Ga", 0.5, 0.0, 0.2252], ["Ga", 0.6667, 0.3333, 0.2252], ["Ga", 0.8333, 0.6667, 0.2252], ["Ga", 0.8333, 0.1667, 0.2252], ["N", 0.1667, 0.6667, 0.2391], ["N", 0.3333, 1.0, 0.2391], ["N", 0.1667, 0.1667, 0.2391], ["N", 0.3333, 0.5, 0.2391], ["N", 0.5, 0.8333, 0.2391], ["N", 0.5, 0.3333, 0.2391], ["N", 0.6667, 0.6667, 0.2391], ["N", 0.8333, 1.0, 0.2391], ["N", 0.6667, 0.1667, 0.2391], ["N", 0.8333, 0.5, 0.2391], ["N", 0.0, 0.8333, 0.2391], ["N", 1.0, 0.3333, 0.2391], ["H", 0.3333, 1.0, 0.2612], ["H", 0.1667, 0.1667, 0.2612], ["H", 0.3333, 0.5, 0.2612], ["H", 0.5, 0.8333, 0.2612], ["H", 0.6667, 0.6667, 0.2612], ["H", 0.6667, 0.1667, 0.2612], ["H", 0.8333, 0.5, 0.2612], ["H", 0.0, 0.8333, 0.2612], ["H", 1.0, 0.3333, 0.2612], ["O", 0.6653, 0.8412, 0.6511], ["Y", 0.5372, 0.964, 0.7227], ["O", 0.1864, 0.119, 0.9078], ["O", 0.0971, 0.5081, 0.8345], ["O", 0.7528, 0.1901, 0.9205], ["O", 0.3235, 0.4339, 0.8445], ["O", 0.7231, 0.7121, 0.7288], ["O", 0.6744, 0.3187, 0.6482], ["O", 0.3718, 0.0173, 0.8477], ["O", 0.9178, 0.2478, 0.7981], ["O", 0.9462, 0.0298, 0.7821], ["O", 0.7564, 0.3927, 0.8107], ["O", 0.4887, 0.3354, 0.8419], ["Ti", 0.1914, 0.0073, 0.9379], ["O", 0.7967, 0.6418, 0.9603], ["Y", 0.1772, 0.9795, 0.8676], ["O", 0.6209, 0.537, 0.7714], ["O", 0.2392, 0.112, 0.6941], ["Y", 0.1033, 0.245, 0.7658], ["O", 0.8346, 0.5125, 0.738], ["O", 0.285, 0.9535, 0.9115], ["Y", 0.3041, 0.3216, 0.9338], ["O", 0.3438, 0.487, 0.9037], ["O", 0.4931, 0.4956, 0.9583], ["Y", 0.3486, 0.3538, 0.6836], ["Y", 0.919, 0.6115, 0.8829], ["Ti", 0.1005, 0.9689, 0.6753], ["O", 0.6604, 0.7584, 0.8017], ["O", 0.1084, 0.4767, 0.6936], ["O", 0.6006, 0.1019, 0.8799], ["O", 0.1808, 0.1105, 0.8256], ["Ti", 0.3388, 0.2743, 0.8158], ["Ti", 0.6274, 0.7409, 0.7624], ["O", 0.2345, 0.3326, 0.7256], ["Ti", 0.9163, 0.3847, 0.8176], ["O", 0.5146, 0.1359, 0.7022], ["O", 0.9958, 0.5818, 0.7949], ["Y", 0.3823, 0.9859, 0.7973], ["O", 0.5239, 0.3842, 0.716], ["Ti", 0.4763, 0.6923, 0.6683], ["O", 0.0261, 0.9906, 0.9589], ["Y", 0.415, 0.6076, 0.8134], ["O", 0.6683, 0.9208, 0.7565], ["Ti", 0.148, 0.7011, 0.8226], ["O", 0.3375, 0.7599, 0.8196], ["O", 0.055, 0.8213, 0.6993], ["Y", 0.474, 0.8867, 0.8626], ["Y", 0.4919, 0.6813, 0.9298], ["O", 0.1635, 0.8475, 0.9606], ["Y", 0.784, 0.6094, 0.8061], ["O", 0.7501, 0.6045, 0.8539], ["Y", 0.5307, 0.1621, 0.9235], ["O", 0.5064, 0.3465, 0.9109], ["O", 0.4021, 0.7783, 0.9029], ["Y", 0.9663, 0.8848, 0.7356], ["O", 0.5425, 0.7103, 0.8554], ["O", 0.1473, 0.6761, 0.7332], ["O", 0.1552, 0.0556, 0.7576], ["O", 0.7816, 0.4628, 0.9134], ["Ti", 0.6648, 0.4842, 0.9366], ["O", 0.9884, 0.9881, 0.6456], ["O", 0.157, 0.8542, 0.8035], ["O", 0.1758, 0.3507, 0.6484], ["Y", 0.3689, 0.165, 0.7389], ["Ti", 0.7136, 0.0302, 0.9431], ["O", 0.3941, 0.7783, 0.6976], ["Ti", 0.8031, 0.1491, 0.8807], ["O", 0.8828, 0.1844, 0.6497], ["O", 0.3359, 0.1522, 0.9583], ["O", 0.9888, 0.2518, 0.893], ["O", 0.1669, 0.8661, 0.6489], ["Y", 0.7711, 0.8176, 0.8665], ["O", 0.4391, 0.6574, 0.7638], ["Y", 0.5128, 0.4925, 0.8735], ["O", 0.3447, 0.6812, 0.9606], ["Ti", 0.0371, 0.9435, 0.8], ["O", 0.9395, 0.8729, 0.833], ["O", 0.3841, 0.2116, 0.6476], ["O", 0.9223, 0.7807, 0.7771], ["O", 0.6755, 0.8483, 0.9605], ["Y", 0.1752, 0.7134, 0.6823], ["Ti", 0.0342, 0.375, 0.6628], ["Y", 0.7599, 0.015, 0.8029], ["O", 0.0277, 0.5388, 0.9611], ["O", 0.8335, 0.2956, 0.854], ["Ti", 0.0052, 0.5511, 0.7541], ["O", 0.7562, 0.9561, 0.9093], ["Ti", 0.5197, 0.1712, 0.6644], ["O", 0.6638, 0.6482, 0.9099], ["Y", 0.1642, 0.4398, 0.8739], ["O", 0.5467, 0.0172, 0.9575], ["O", 0.9608, 0.8236, 0.8961], ["Y", 0.2169, 0.7237, 0.9314], ["Y", 0.9699, 0.3587, 0.9358], ["O", 0.4333, 0.5734, 0.6977], ["O", 0.7252, 0.0305, 0.6957], ["O", 0.0666, 0.428, 0.7549], ["Y", 0.6008, 0.2213, 0.8404], ["O", 0.0779, 0.5447, 0.902], ["O", 0.4869, 0.5443, 0.6471], ["Y", 0.8473, 0.8295, 0.9351], ["O", 0.8596, 0.1504, 0.9645], ["O", 0.9487, 0.9943, 0.6969], ["Ti", 0.673, 0.524, 0.7352], ["O", 0.1478, 0.3413, 0.9584], ["O", 0.4183, 0.2029, 0.7903], ["Ti", 0.826, 0.0066, 0.6713], ["O", 0.2938, 0.3748, 0.7901], ["O", 0.5002, 0.0188, 0.6463], ["O", 0.7705, 0.0129, 0.8527], ["O", 0.0204, 0.5151, 0.6454], ["O", 0.4078, 0.9984, 0.7515], ["O", 0.6417, 0.3319, 0.9598], ["Y", 0.2744, 0.551, 0.7304], ["O", 0.5898, 0.0497, 0.8139], ["O", 0.1112, 0.7486, 0.8571], ["O", 0.3289, 0.6778, 0.6467]]}, "structure_after_r2scan": {"lattice_angstrom": [[9.567, 5.524, 0.0], [-9.567, 5.524, 0.0], [0.0, 0.0, 46.128]], "sites_fractional": [["Ga", 0.0043, 0.5075, 0.6061], ["Ga", 0.1708, 0.8414, 0.6099], ["Ga", 0.0009, 0.0025, 0.6072], ["Ga", 0.171, 0.3361, 0.6081], ["Ga", 0.3309, 0.6671, 0.6073], ["Ga", 0.3405, 0.1736, 0.6092], ["Ga", 0.4982, 0.5039, 0.6096], ["Ga", 0.6663, 0.8358, 0.6105], ["Ga", 0.5014, 0.002, 0.6079], ["Ga", 0.6679, 0.3342, 0.6098], ["Ga", 0.8352, 0.6706, 0.6012], ["Ga", 0.8358, 0.1689, 0.6091], ["N", 0.1689, 0.6753, 0.5938], ["N", 0.3352, 0.0051, 0.5943], ["N", 0.1707, 0.1693, 0.5949], ["N", 0.333, 0.5019, 0.5935], ["N", 0.5015, 0.8342, 0.5948], ["N", 0.5055, 0.3418, 0.5947], ["N", 0.6676, 0.671, 0.5951], ["N", 0.8314, 0.0007, 0.5948], ["N", 0.6712, 0.1696, 0.5944], ["N", 0.8334, 0.5017, 0.5944], ["N", 0.003, 0.8361, 0.5935], ["N", 0.0022, 0.3363, 0.5945], ["Ga", 0.1678, 0.6688, 0.5519], ["Ga", 0.3336, 0.0009, 0.5524], ["Ga", 0.1683, 0.1676, 0.5523], ["Ga", 0.3331, 0.5, 0.5518], ["Ga", 0.5005, 0.8339, 0.5524], ["Ga", 0.5007, 0.3345, 0.5526], ["Ga", 0.6645, 0.6672, 0.5518], ["Ga", 0.8322, 1.0, 0.5524], ["Ga", 0.6674, 0.1669, 0.5524], ["Ga", 0.8325, 0.4981, 0.5513], ["Ga", 0.0026, 0.8352, 0.5512], ["Ga", 0.0002, 0.3327, 0.5521], ["N", 0.0, 0.5, 0.5381], ["N", 0.1667, 0.8333, 0.5381], ["N", 0.0, 0.0, 0.5381], ["N", 0.1667, 0.3333, 0.5381], ["N", 0.3333, 0.6667, 0.5381], ["N", 0.3333, 0.1667, 0.5381], ["N", 0.5, 0.5, 0.5381], ["N", 0.6667, 0.8333, 0.5381], ["N", 0.5, 0.0, 0.5381], ["N", 0.6667, 0.3333, 0.5381], ["N", 0.8333, 0.6667, 0.5381], ["N", 0.8333, 0.1667, 0.5381], ["Ga", 0.0, 0.5, 0.4956], ["Ga", 0.1667, 0.8333, 0.4956], ["Ga", 0.0, 0.0, 0.4956], ["Ga", 0.1667, 0.3333, 0.4956], ["Ga", 0.3333, 0.6667, 0.4956], ["Ga", 0.3333, 0.1667, 0.4956], ["Ga", 0.5, 0.5, 0.4956], ["Ga", 0.6667, 0.8333, 0.4956], ["Ga", 0.5, 0.0, 0.4956], ["Ga", 0.6667, 0.3333, 0.4956], ["Ga", 0.8333, 0.6667, 0.4956], ["Ga", 0.8333, 0.1667, 0.4956], ["N", 0.1667, 0.6667, 0.4818], ["N", 0.3333, 1.0, 0.4818], ["N", 0.1667, 0.1667, 0.4818], ["N", 0.3333, 0.5, 0.4818], ["N", 0.5, 0.8333, 0.4818], ["N", 0.5, 0.3333, 0.4818], ["N", 0.6667, 0.6667, 0.4818], ["N", 0.8333, 1.0, 0.4818], ["N", 0.6667, 0.1667, 0.4818], ["N", 0.8333, 0.5, 0.4818], ["N", 0.0, 0.8333, 0.4818], ["N", 1.0, 0.3333, 0.4818], ["Ga", 0.1667, 0.6667, 0.4393], ["Ga", 0.3333, 1.0, 0.4393], ["Ga", 0.1667, 0.1667, 0.4393], ["Ga", 0.3333, 0.5, 0.4393], ["Ga", 0.5, 0.8333, 0.4393], ["Ga", 0.5, 0.3333, 0.4393], ["Ga", 0.6667, 0.6667, 0.4393], ["Ga", 0.8333, 1.0, 0.4393], ["Ga", 0.6667, 0.1667, 0.4393], ["Ga", 0.8333, 0.5, 0.4393], ["Ga", 0.0, 0.8333, 0.4393], ["Ga", 1.0, 0.3333, 0.4393], ["N", 0.0, 0.5, 0.4255], ["N", 0.1667, 0.8333, 0.4255], ["N", 0.0, 0.0, 0.4255], ["N", 0.1667, 0.3333, 0.4255], ["N", 0.3333, 0.6667, 0.4255], ["N", 0.3333, 0.1667, 0.4255], ["N", 0.5, 0.5, 0.4255], ["N", 0.6667, 0.8333, 0.4255], ["N", 0.5, 0.0, 0.4255], ["N", 0.6667, 0.3333, 0.4255], ["N", 0.8333, 0.6667, 0.4255], ["N", 0.8333, 0.1667, 0.4255], ["Ga", 0.0, 0.5, 0.383], ["Ga", 0.1667, 0.8333, 0.383], ["Ga", 0.0, 0.0, 0.383], ["Ga", 0.1667, 0.3333, 0.383], ["Ga", 0.3333, 0.6667, 0.383], ["Ga", 0.3333, 0.1667, 0.383], ["Ga", 0.5, 0.5, 0.383], ["Ga", 0.6667, 0.8333, 0.383], ["Ga", 0.5, 0.0, 0.383], ["Ga", 0.6667, 0.3333, 0.383], ["Ga", 0.8333, 0.6667, 0.383], ["Ga", 0.8333, 0.1667, 0.383], ["N", 0.1667, 0.6667, 0.3692], ["N", 0.3333, 1.0, 0.3692], ["N", 0.1667, 0.1667, 0.3692], ["N", 0.3333, 0.5, 0.3692], ["N", 0.5, 0.8333, 0.3692], ["N", 0.5, 0.3333, 0.3692], ["N", 0.6667, 0.6667, 0.3692], ["N", 0.8333, 1.0, 0.3692], ["N", 0.6667, 0.1667, 0.3692], ["N", 0.8333, 0.5, 0.3692], ["N", 0.0, 0.8333, 0.3692], ["N", 1.0, 0.3333, 0.3692], ["H", 0.3333, 1.0, 0.3471], ["H", 0.1667, 0.1667, 0.3471], ["H", 0.3333, 0.5, 0.3471], ["H", 0.5, 0.8333, 0.3471], ["H", 0.6667, 0.6667, 0.3471], ["H", 0.6667, 0.1667, 0.3471], ["H", 0.8333, 0.5, 0.3471], ["H", 0.0, 0.8333, 0.3471], ["H", 1.0, 0.3333, 0.3471], ["Ga", 0.002, 0.5036, 0.9998], ["Ga", 0.1627, 0.828, 0.0007], ["Ga", 0.0009, 0.9952, 0.9991], ["Ga", 0.16, 0.3325, 0.9979], ["Ga", 0.3313, 0.6637, 0.9999], ["Ga", 0.3336, 0.1619, 0.0006], ["Ga", 0.4949, 0.4954, 0.9989], ["Ga", 0.6648, 0.8284, 0.0013], ["Ga", 0.502, 0.9961, 0.9989], ["Ga", 0.6631, 0.3289, 1.0], ["Ga", 0.8269, 0.6579, 1.0], ["Ga", 0.8353, 0.1626, 0.0038], ["N", 0.1681, 0.6668, 0.0148], ["N", 0.335, 0.9962, 0.0133], ["N", 0.166, 0.165, 0.0126], ["N", 0.3292, 0.4955, 0.0134], ["N", 0.4997, 0.8314, 0.014], ["N", 0.4967, 0.33, 0.0139], ["N", 0.6614, 0.6607, 0.014], ["N", 0.8348, 0.9933, 0.0147], ["N", 0.6656, 0.1634, 0.0139], ["N", 0.8303, 0.4948, 0.0138], ["N", 0.9947, 0.8263, 0.0139], ["N", 0.9987, 0.3339, 0.0145], ["Ga", 0.1671, 0.6667, 0.0564], ["Ga", 0.334, 0.9994, 0.0559], ["Ga", 0.1664, 0.167, 0.0554], ["Ga", 0.3328, 0.4993, 0.0556], ["Ga", 0.4996, 0.8332, 0.0561], ["Ga", 0.4995, 0.3335, 0.0561], ["Ga", 0.6658, 0.6655, 0.0561], ["Ga", 0.8339, 0.9983, 0.0567], ["Ga", 0.6658, 0.1664, 0.0563], ["Ga", 0.8332, 0.4994, 0.056], ["Ga", 0.9989, 0.8322, 0.056], ["Ga", 0.0011, 0.3347, 0.0564], ["N", 0.0, 0.5, 0.0702], ["N", 0.1667, 0.8333, 0.0702], ["N", 0.0, 0.0, 0.0702], ["N", 0.1667, 0.3333, 0.0702], ["N", 0.3333, 0.6667, 0.0702], ["N", 0.3333, 0.1667, 0.0702], ["N", 0.5, 0.5, 0.0702], ["N", 0.6667, 0.8333, 0.0702], ["N", 0.5, 0.0, 0.0702], ["N", 0.6667, 0.3333, 0.0702], ["N", 0.8333, 0.6667, 0.0702], ["N", 0.8333, 0.1667, 0.0702], ["Ga", 0.0, 0.5, 0.1126], ["Ga", 0.1667, 0.8333, 0.1126], ["Ga", 0.0, 0.0, 0.1126], ["Ga", 0.1667, 0.3333, 0.1126], ["Ga", 0.3333, 0.6667, 0.1126], ["Ga", 0.3333, 0.1667, 0.1126], ["Ga", 0.5, 0.5, 0.1126], ["Ga", 0.6667, 0.8333, 0.1126], ["Ga", 0.5, 0.0, 0.1126], ["Ga", 0.6667, 0.3333, 0.1126], ["Ga", 0.8333, 0.6667, 0.1126], ["Ga", 0.8333, 0.1667, 0.1126], ["N", 0.1667, 0.6667, 0.1265], ["N", 0.3333, 1.0, 0.1265], ["N", 0.1667, 0.1667, 0.1265], ["N", 0.3333, 0.5, 0.1265], ["N", 0.5, 0.8333, 0.1265], ["N", 0.5, 0.3333, 0.1265], ["N", 0.6667, 0.6667, 0.1265], ["N", 0.8333, 1.0, 0.1265], ["N", 0.6667, 0.1667, 0.1265], ["N", 0.8333, 0.5, 0.1265], ["N", 0.0, 0.8333, 0.1265], ["N", 1.0, 0.3333, 0.1265], ["Ga", 0.1667, 0.6667, 0.1689], ["Ga", 0.3333, 1.0, 0.1689], ["Ga", 0.1667, 0.1667, 0.1689], ["Ga", 0.3333, 0.5, 0.1689], ["Ga", 0.5, 0.8333, 0.1689], ["Ga", 0.5, 0.3333, 0.1689], ["Ga", 0.6667, 0.6667, 0.1689], ["Ga", 0.8333, 1.0, 0.1689], ["Ga", 0.6667, 0.1667, 0.1689], ["Ga", 0.8333, 0.5, 0.1689], ["Ga", 0.0, 0.8333, 0.1689], ["Ga", 1.0, 0.3333, 0.1689], ["N", 0.0, 0.5, 0.1828], ["N", 0.1667, 0.8333, 0.1828], ["N", 0.0, 0.0, 0.1828], ["N", 0.1667, 0.3333, 0.1828], ["N", 0.3333, 0.6667, 0.1828], ["N", 0.3333, 0.1667, 0.1828], ["N", 0.5, 0.5, 0.1828], ["N", 0.6667, 0.8333, 0.1828], ["N", 0.5, 0.0, 0.1828], ["N", 0.6667, 0.3333, 0.1828], ["N", 0.8333, 0.6667, 0.1828], ["N", 0.8333, 0.1667, 0.1828], ["Ga", 0.0, 0.5, 0.2252], ["Ga", 0.1667, 0.8333, 0.2252], ["Ga", 0.0, 0.0, 0.2252], ["Ga", 0.1667, 0.3333, 0.2252], ["Ga", 0.3333, 0.6667, 0.2252], ["Ga", 0.3333, 0.1667, 0.2252], ["Ga", 0.5, 0.5, 0.2252], ["Ga", 0.6667, 0.8333, 0.2252], ["Ga", 0.5, 0.0, 0.2252], ["Ga", 0.6667, 0.3333, 0.2252], ["Ga", 0.8333, 0.6667, 0.2252], ["Ga", 0.8333, 0.1667, 0.2252], ["N", 0.1667, 0.6667, 0.2391], ["N", 0.3333, 1.0, 0.2391], ["N", 0.1667, 0.1667, 0.2391], ["N", 0.3333, 0.5, 0.2391], ["N", 0.5, 0.8333, 0.2391], ["N", 0.5, 0.3333, 0.2391], ["N", 0.6667, 0.6667, 0.2391], ["N", 0.8333, 1.0, 0.2391], ["N", 0.6667, 0.1667, 0.2391], ["N", 0.8333, 0.5, 0.2391], ["N", 0.0, 0.8333, 0.2391], ["N", 1.0, 0.3333, 0.2391], ["H", 0.3333, 1.0, 0.2612], ["H", 0.1667, 0.1667, 0.2612], ["H", 0.3333, 0.5, 0.2612], ["H", 0.5, 0.8333, 0.2612], ["H", 0.6667, 0.6667, 0.2612], ["H", 0.6667, 0.1667, 0.2612], ["H", 0.8333, 0.5, 0.2612], ["H", 0.0, 0.8333, 0.2612], ["H", 1.0, 0.3333, 0.2612], ["O", 0.6572, 0.8337, 0.6517], ["Y", 0.5272, 0.9531, 0.7211], ["O", 0.1783, 0.1024, 0.9086], ["O", 0.0637, 0.4786, 0.8371], ["O", 0.7369, 0.1722, 0.9198], ["O", 0.3043, 0.4042, 0.8442], ["O", 0.7013, 0.6866, 0.7291], ["O", 0.6701, 0.318, 0.649], ["O", 0.3559, 0.9826, 0.8466], ["O", 0.9007, 0.2126, 0.7993], ["O", 0.9188, 0.9897, 0.7774], ["O", 0.7348, 0.3619, 0.8096], ["O", 0.4524, 0.2873, 0.8458], ["Ti", 0.1838, 0.9933, 0.9388], ["O", 0.7878, 0.633, 0.9605], ["Y", 0.1717, 0.957, 0.8685], ["O", 0.6002, 0.5021, 0.7714], ["O", 0.2255, 0.0913, 0.6953], ["Y", 0.0778, 0.2147, 0.7654], ["O", 0.813, 0.4829, 0.7379], ["O", 0.2785, 0.9395, 0.9121], ["Y", 0.2948, 0.3064, 0.9343], ["O", 0.3329, 0.4673, 0.9035], ["O", 0.484, 0.4829, 0.9586], ["Y", 0.3292, 0.3322, 0.6844], ["Y", 0.9062, 0.5849, 0.8813], ["Ti", 0.0876, 0.9515, 0.6757], ["O", 0.6373, 0.7272, 0.7996], ["O", 0.0871, 0.4546, 0.6939], ["O", 0.5822, 0.0753, 0.8794], ["O", 0.1533, 0.0738, 0.8264], ["Ti", 0.3125, 0.2368, 0.8172], ["Ti", 0.5998, 0.7153, 0.7608], ["O", 0.2094, 0.3061, 0.7258], ["Ti", 0.8925, 0.3518, 0.8173], ["O", 0.5087, 0.1289, 0.7023], ["O", 0.9767, 0.5522, 0.7952], ["Y", 0.3634, 0.9483, 0.796], ["O", 0.501, 0.3622, 0.7166], ["Ti", 0.4617, 0.6755, 0.669], ["O", 0.0165, 0.9741, 0.9591], ["Y", 0.3976, 0.5738, 0.8125], ["O", 0.6363, 0.8923, 0.7563], ["Ti", 0.1281, 0.6703, 0.8231], ["O", 0.3147, 0.7211, 0.8196], ["O", 0.0399, 0.8016, 0.6993], ["Y", 0.4656, 0.8604, 0.8607], ["Y", 0.4825, 0.6651, 0.9291], ["O", 0.1601, 0.8345, 0.9611], ["Y", 0.769, 0.584, 0.8048], ["O", 0.732, 0.5713, 0.8532], ["Y", 0.5169, 0.1423, 0.9227], ["O", 0.5021, 0.3325, 0.9119], ["O", 0.3912, 0.7586, 0.902], ["Y", 0.9434, 0.8609, 0.7354], ["O", 0.5272, 0.6782, 0.8543], ["O", 0.1293, 0.6509, 0.7336], ["O", 0.1396, 0.0247, 0.7591], ["O", 0.7857, 0.4538, 0.9158], ["Ti", 0.6587, 0.4703, 0.9367], ["O", 0.9811, 0.9813, 0.6458], ["O", 0.139, 0.8251, 0.8041], ["O", 0.1677, 0.3417, 0.6486], ["Y", 0.3513, 0.1434, 0.7402], ["Ti", 0.7036, 0.0165, 0.943], ["O", 0.3824, 0.7644, 0.6975], ["Ti", 0.7822, 0.1219, 0.8803], ["O", 0.8726, 0.1746, 0.6497], ["O", 0.3271, 0.1394, 0.9591], ["O", 0.9694, 0.2313, 0.8925], ["O", 0.1574, 0.8525, 0.6493], ["Y", 0.7557, 0.7878, 0.8654], ["O", 0.4112, 0.6212, 0.764], ["Y", 0.497, 0.4659, 0.8732], ["O", 0.3402, 0.6725, 0.9605], ["Ti", 0.0202, 0.911, 0.7977], ["O", 0.9013, 0.8356, 0.8281], ["O", 0.375, 0.2016, 0.6485], ["O", 0.9134, 0.7464, 0.7748], ["O", 0.6694, 0.8364, 0.9606], ["Y", 0.1613, 0.6968, 0.6824], ["Ti", 0.022, 0.3632, 0.6619], ["Y", 0.7439, 0.9802, 0.8029], ["O", 0.0227, 0.5258, 0.9611], ["O", 0.8068, 0.2644, 0.8531], ["Ti", 0.9844, 0.527, 0.7542], ["O", 0.7442, 0.9401, 0.9094], ["Ti", 0.5154, 0.1676, 0.6648], ["O", 0.6542, 0.631, 0.9094], ["Y", 0.1501, 0.4154, 0.8741], ["O", 0.5384, 0.0055, 0.9581], ["O", 0.9471, 0.8005, 0.8943], ["Y", 0.2075, 0.7071, 0.9308], ["Y", 0.9529, 0.3457, 0.9346], ["O", 0.4083, 0.5511, 0.6978], ["O", 0.726, 0.0265, 0.6972], ["O", 0.0431, 0.4014, 0.7559], ["Y", 0.5751, 0.1871, 0.8382], ["O", 0.0685, 0.5245, 0.902], ["O", 0.4825, 0.536, 0.6478], ["Y", 0.8389, 0.8167, 0.9336], ["O", 0.8488, 0.1409, 0.9643], ["O", 0.9347, 0.9737, 0.6968], ["Ti", 0.6535, 0.4981, 0.7353], ["O", 0.139, 0.3282, 0.9583], ["O", 0.4016, 0.168, 0.7932], ["Ti", 0.817, 0.9951, 0.6714], ["O", 0.2693, 0.3351, 0.7903], ["O", 0.499, 0.0156, 0.647], ["O", 0.7464, 0.98, 0.8529], ["O", 0.0146, 0.5104, 0.6458], ["O", 0.3936, 0.9783, 0.7504], ["O", 0.6341, 0.3196, 0.9604], ["Y", 0.2492, 0.5238, 0.7307], ["O", 0.5684, 0.0083, 0.8139], ["O", 0.0997, 0.7271, 0.8576], ["O", 0.3183, 0.6647, 0.6469]]}, "definitions": "The barrier for holes is the channel's valence edge less the insulator's, and that for electrons is the insulator's conduction edge less the channel's. By our own rule, the glass's valence edge passes over one filled level for every 20 anions, which in oxides usually puts it 0.2 to 0.7 eV under the highest, and with nitrogen can put it further. Its conduction edge passes over up to as many empty levels that are spread over fewer than ten atoms.", "run_times": ["r²SCAN and HSE06 on the channel's crystal (4 atoms): 11 s on 16 vCPUs (Intel Xeon).", "melt, quench and vibrations of the glass with PET-MAD, 6 runs (100 atoms): 2,021 to 2,573 s each on 4 vCPUs (AMD EPYC).", "r²SCAN relaxation of the glass in the DFT code, 6 runs (100 atoms): 117 to 569 s each on 16 vCPUs (AMD EPYC, Intel Xeon).", "levels of the glass in the DFT code, once with HSE06 and twice with dielectric-dependent PBE0, 6 runs (100 atoms): 233 to 410 s each on 16 vCPUs (AMD EPYC, Intel Xeon).", "melt and quench of the insulator on the channel with PET-MAD, 10 runs (285 atoms): 504 to 1,901 s each on 16 vCPUs (AMD EPYC, Intel Xeon).", "r²SCAN relaxation of the stack in the DFT code, 10 runs (375 atoms): 374 to 1,716 s each on 16 vCPUs (Intel Xeon)."]}